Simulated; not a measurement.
{"formula": "YMg", "space_group": "Pm-3m", "property": "optical response and colour of a metal", "method": {"name": "r²SCAN", "program": "dft", "known_error": "In our tests on 21 metals, its reflectance near 633 nm missed the measured one by 4 percentage points in the median, but by 19 to 28 in copper, TiN and AuAl₂, and in an earlier test by 38 in VN."}, "notes": ["The spectrum is that of independent particles, without local fields or spin–orbit coupling. The free electrons' damping isn't calculated, but taken as 0.1 eV. The transitions between bands are smeared by 0.1 eV, and their lifetimes, which would smooth peaks and dips, are left out.", "A reflectance is a flat surface's at normal incidence, and the colour is that of its mirror reflection in daylight. They and ε are means over polarisations. The film is free-standing and has that mean ε, and the sunlight is AM1.5G. The sphere is far smaller than the wavelength, and a value for a range is a mean over photon energy. The dip is the lowest clear local minimum from 390 to 750 nm, and its place is only rough.", "The lowest plasmon is taken as the first energy at which ε₁ rises through zero with an ε₂ under 2, or under 5 if that zero is sharp. The strongest peak of energy loss can lie far higher."], "structure": {"cell": {"a": 3.815}, "sites": [["Y", "1a", 0, 0, 0], ["Mg", "1b", 0.5, 0.5, 0.5]], "relaxed_in": "r²SCAN", "starting_structure": "a measured one from the Crystallography Open Database"}, "values": {"unscreened_plasma_energy_of_free_electrons_eV": 4.11, "lowest_plasmon_eV": 4.44, "interband_onset_eV": null, "width_of_clear_window_above_plasmon_eV": 0.0, "reflectance_percent": {"450 nm": 60, "550 nm": 52, "633 nm": 54, "650 nm": 54}, "permittivity_at_633_nm": {"ε1": -2.1, "ε2": 18}, "dip_in_reflectance": {"wavelength_nm": 510, "reflectance_percent": 51}, "interband_ε2": {"0.5 eV": 21, "0.75 eV": 17, "1 eV": 14, "1.25 eV": 17, "1.5 eV": 24, "2 eV": 17, "3 eV": 8.2, "5 eV": 7.1}, "plasmonic_quality_−ε1/ε2_at_633_nm": 0.12, "colour_CIELAB": {"L*": 78, "a*": 5, "b*": -5, "C*": 7}, "sunlight_absorbed_by_an_opaque_piece_percent": 45, "daylight_through_a_10_nm_film_percent": 29, "absorption_of_a_small_sphere_in_water_um2_per_um3": {"400 to 700 nm": 20, "700 to 1350 nm": 6.7}, "mean_interband_ε2_from_800_to_2500_nm": 18}, "ground_state": {"method": "r²SCAN", "program": "dft", "energy_above_hull_meV_per_atom": 0, "magnetic_order": "none"}, "notes_on_the_results": {"notes": ["The mean ε₁ first rises through zero at 1.05 eV, but with an ε₂ of 15 that is too damped to count as a plasmon. The lowest zero that is sharp, or has little loss, is the plasmon at 4.44 eV.", "Up to 8 eV, the mean ε₂ of the transitions between bands has local peaks of 24 at 1.5 eV and 7.1 at 5.0 eV. It is already over 1 at 0.3 eV, the lowest energy that is looked at, so no onset is given. It is over 1 at the plasmon, so no clear window, in which it would stay under 1, opens there.", "Between 0.5 and 5 eV, a small sphere of it in water absorbs with its most prominent peak at 4.16 eV, where its cross-section for each volume is 149 μm² per μm³ and ε is −2.7 + 2.7i. The sphere's plasmon needs ε₁ near −3.5 and a small ε₂."]}, "run_times": {"this_property": ["r²SCAN single point with independent-particle optics (2 atoms, 1,024 k-points, 21 empty bands): 8 s on 4 vCPUs (AMD EPYC)."]}}